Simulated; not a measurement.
{"formula": "Na2ZnSiO4", "space_group": "Pna2_1", "property": "effective masses", "method": {"name": "r²SCAN without spin–orbit coupling or phonons, as the bare bands' conductivity masses, averaged over each edge's carriers at 300 K", "program": "The DFT code and BoltzTraP2 26.3.1", "known_error": "We have no test on bands as narrow as its holes', whose masses depend strongly on the functional, and whose real carriers often hop as small polarons, while in our tests the electrons' masses of 12 semiconductors were 8% off HSE06's."}, "notes": ["A carrier's mass is the harmonic mean over directions.", "The distance to the next band is the least at one k-point, among the states within 0.1 eV of the edge.", "Coordinates of k are in the reciprocal axes of the conventional cell.", "The remaining notes are on the crystal's structure and ground state.", "The gap in r²SCAN is typically 20 to 30% too narrow, by our tests."], "values": {"electron_mass_mₑ": 0.44, "electron_masses_by_direction_mₑ": {"along a": 0.43, "along b": 0.45, "along c": 0.45}, "electron_density_of_states_mass_mₑ": 0.44, "effective_density_of_conduction_states_at_300_K_per_cm3": 7.3e+18, "conduction_bottom_at": "Γ", "distance_to_the_next_conduction_band_eV": 1.62, "hole_mass_mₑ": 6.2, "hole_masses_by_direction_mₑ": {"along a": 4.8, "along c": 6.7, "along b": 7.8}, "hole_density_of_states_mass_mₑ": 9.7, "effective_density_of_valence_states_at_300_K_per_cm3": 7.6e+20, "valence_top_at": "near k = (0, 0.18, 0)", "distance_to_the_next_valence_band_eV": 0.0}, "structure": {"cell": {"a": 10.816, "b": 5.229, "c": 7.087}, "sites": [["Na", "4a", 0.0921, 0.2525, 0], ["Na", "4a", 0.1571, 0.7883, 0.2468], ["Zn", "4a", 0.1564, 0.7982, 0.7493], ["Si", "4a", 0.094, 0.3034, 0.498], ["O", "4a", 0.0533, 0.7623, 0.9727], ["O", "4a", 0.1094, 0.6132, 0.5248], ["O", "4a", 0.1455, 0.1649, 0.689], ["O", "4a", 0.1694, 0.2196, 0.3067]], "relaxed_in": "r²SCAN", "starting_structure": "a calculated one from the Materials Project"}, "ground_state": {"method": "r²SCAN", "program": "dft", "energy_above_hull_meV_per_atom": 0, "magnetic_order": "none"}, "notes_on_the_results": {"notes": ["The valence band comes within 0.02 eV of its top at Γ too."]}, "run_times": {"this_property": ["r²SCAN single point with band energies, 6 runs (32 atoms, 36 k-points): from 15 s (bands at 31 k-points) to 1.8 min (bands at 320 k-points) on 16 vCPUs (AMD EPYC), summing to 5.3 min.", "r²SCAN single point with band energies (32 atoms, 36 k-points, bands at 1 k-point): 24 s on 4 vCPUs (AMD EPYC).", "BoltzTraP2, band interpolation and Boltzmann transport (32 atoms, 9 bands, 424 irreducible k-points): 11 s on 4 vCPUs (AMD EPYC).", "Together these used 87 vCPU-minutes."]}}